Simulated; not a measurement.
{"formula": "VRh2Ir8", "space_group": "C2/m", "property": "Mössbauer parameters", "of": {"nucleus": "193Ir"}, "method": {"name": "r²SCAN", "program": "dft", "known_error": "These runs use's own PAW data, which differ from the ground state's."}, "notes": ["Spin–orbit coupling is left out, which can move the gradients at and beside Ir. In our tests it moved some heavy elements' by next to nothing, and Bi's in Bi₂Se₃ by over half.", "Where the asymmetry is near 1, the signs and Vzz's axis say little."], "caution": "Some of these results are doubtful; see the notes after them.", "structure": {"cell": {"a": 13.788, "b": 3.824, "c": 6.046, "beta": 105.28}, "sites": [["V", "2a", 0, 0, 0], ["Rh", "4i", 0.2746, 0, 0.3641], ["Ir", "4i", 0.0906, 0, 0.4483], ["Ir", "4i", 0.1805, 0, 0.9111], ["Ir", "4i", 0.3668, 0, 0.8219], ["Ir", "4i", 0.4563, 0, 0.268]], "relaxed_in": "r²SCAN", "starting_structure": "a calculated one from the Alexandria database"}, "values": {"sites": {"Ir1": {"isomer_shift_mm_per_s": 0.39, "quadrupole_splitting_mm_per_s": 0.42, "Vzz_1e21_V_per_m2": 2.7, "asymmetry": 0.3, "Vzz_axis": "at 65° to its shortest bond (to V)"}, "Ir2": {"isomer_shift_mm_per_s": 0.37, "quadrupole_splitting_mm_per_s": 0.61, "Vzz_1e21_V_per_m2": 3.52, "asymmetry": 0.9, "Vzz_axis": "towards a neighbouring Rh"}, "Ir3": {"isomer_shift_mm_per_s": 0.57, "quadrupole_splitting_mm_per_s": 0.75, "Vzz_1e21_V_per_m2": 4.73, "asymmetry": 0.42, "Vzz_axis": "at 33° to its shortest bond (to Ir)"}, "Ir4": {"isomer_shift_mm_per_s": 0.47, "quadrupole_splitting_mm_per_s": -0.69, "Vzz_1e21_V_per_m2": -4.03, "asymmetry": 0.83, "Vzz_axis": "at 47° to its shortest bond (to Ir)"}}, "mean_isomer_shift_mm_per_s": 0.45}, "ground_state": {"method": "r²SCAN", "program": "dft", "energy_above_hull_meV_per_atom": 22, "magnetic_order": "none"}, "notes_on_the_results": {"notes": ["The parameters are for atoms at rest. Velocities are for the γ ray of 73 keV. The splitting has the sign of eQVzz, for the ground level's tabulated quadrupole moment Q of +751 mb (Stone, IAEA, INDC(NDS)-0833, 2021). A site's number counts its element's sites in the structure's order.", "At Ir1, a coarser mesh of k-points changes the quadrupole splitting by 0.02 mm/s.", "By Löwdin's projections in the DFT code, Ir2's d orbitals hold 7.87 electrons, and dxy + dx²−y² − (dxz + dyz)/2 − dz² is +0.02, with z along the axis of Vzz; Ir3's d orbitals hold 7.85 electrons, and dxy + dx²−y² − (dxz + dyz)/2 − dz² is −0.02, with z along the axis of Vzz; Ir4's d orbitals hold 7.87 electrons, and dxy + dx²−y² − (dxz + dyz)/2 − dz² is +0.04, with z along the axis of Vzz. These counts move charge from anions to cations, so they compare only between sites with like neighbours, and to about 0.03 electron. A positive imbalance makes Vzz more positive, but uneven p orbitals, which aren't counted, often outweigh it.", "The isomer shift is against Ir metal, from the density at the nucleus by a straight line that is fitted to the measured shifts of 7 sites. So few sites make the known error itself unsure, and five of them are complex ions, which we calculated in salts of our own choice."]}, "run_times": {"this_property": ["r²SCAN single point with electric field gradients (11 atoms, 1,344 k-points): 61 s on 16 vCPUs (Intel Xeon).", "r²SCAN single point with electric field gradients on a coarser k-mesh as a check (11 atoms, 600 k-points): 42 s on 4 vCPUs (Intel Xeon).", "r²SCAN single point (11 atoms, 600 k-points): 20 s on 16 vCPUs (AMD EPYC).", "Together these used 24 vCPU-minutes."]}}